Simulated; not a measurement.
{"formula": "FePd6Zn2", "space_group": "P4_2/mnm", "property": "orbital make-up of the electronic states", "method": {"name": "r²SCAN, with Löwdin's projections of the states", "program": "our DFT code", "known_error": "In our tests on 61 crystals, our DFT code and VASP agreed within 0.05 eV on a centre and 1 point on a share nine times in ten, but another choice of orbitals often changes a share by 10 to 60% of itself, and typically moves a centre by 0.1 eV, or by 0.3 for an early metal's d and 0.7 for a metal's p."}, "notes": ["Our DFT code projects the states on free atoms' orbitals, made orthogonal by Löwdin's method, and our own script averages over energy, so counts and shares are approximate.", "A shell's centre is the mean energy of the middle 80% of its filled states, over all its element's atoms, and its marks are the means around their 10% and 90% points. Its count includes its share of the bonds, so a formally empty shell has one too.", "In our tests against measurement (in arXiv:1505.05245 and arXiv:2007.11150), r²SCAN put the d states of Zn and Cd 1.6 to 3.2 eV too high.", "Energies are from the Fermi level, and states are counted down to −12 eV, or −17 for Zn 3d. A shell may have gaps between its marks, so its centre is a mean and needn't be a level. Weight in a distant band can pull a mark far out, and the centre too.", "Densities of states are of both spins, and are converged to about 5%, except beside narrow peaks and in dips. Those at the Fermi level are averaged over about 0.1 eV, so beside a steep edge they take in its tail.", "The rest of the states lies in shells that aren't named, such as most elements' outer s, or in no orbital, as between the atoms. Most metals' empty p shells aren't projected on, so their neighbours' counts and shares take in part of that weight.", "The remaining notes are on the crystal's structure and ground state.", "r²SCAN puts the magnetic metals Cr, Fe and Co too low in energy beside many of their compounds, so one that has been made can seem unstable, most of all where that element is among its competing phases.", "r²SCAN can give a metal moments that are too large, or that the real one lacks, and can choose the wrong order."], "caution": "The crystal's structure or ground state is in some doubt; see the notes after the results.", "structure": {"cell": {"a": 7.957, "c": 4.068}, "sites": [["Fe", "2a", 0, 0, 0], ["Pd", "4f", 0.366, 0.366, 0], ["Pd", "8i", 0.0217, 0.3233, 0], ["Zn", "4g", 0.3063, 0.6937, 0]], "relaxed_in": "r²SCAN", "starting_structure": "a calculated one from the Alexandria database"}, "values": {"filled_shells": {"Fe 3d": {"electrons_per_atom": 6.4, "centre_eV": -4.14, "lower_mark_eV": -5.6, "upper_mark_eV": -1.5}, "Pd 4d": {"electrons_per_atom": 9.4, "centre_eV": -2.87, "lower_mark_eV": -4.9, "upper_mark_eV": -1.1}, "Zn 3d": {"electrons_per_atom": 10.0, "centre_eV": -7.15, "lower_mark_eV": -7.3, "upper_mark_eV": -6.4}}, "states_at_the_fermi_level_per_eV_per_atom": 0.37, "mean_states_per_eV_per_atom_in_ranges_from_the_fermi_level": {"−1.5 to 0 eV": 0.95, "−0.3 to 0 eV": 0.41, "0 to 0.3 eV": 0.38, "0 to 1.5 eV": 0.53}, "shares_at_the_fermi_level_percent": {"Pd 4d": 47, "Fe 3d": 16, "the rest": 37}, "states_at_the_fermi_level_per_eV_per_atom_of_its_element": {"Fe 3d": 0.53, "Pd 4d": 0.26, "Zn 3d": 0.007}}, "ground_state": {"method": "r²SCAN", "program": "our DFT code", "energy_above_hull_meV_per_atom": 6, "magnetic_order": "ferromagnetic", "kind_of_order_is_decided_in_this_method": false}, "notes_on_the_results": {"notes": ["Within 1.5 eV of the Fermi level the density of states, per eV and atom and averaged over about 0.1 eV, is highest (1.82) at −1.35 eV. Within 1.5 eV of the Fermi level it is lowest (0.34) at +0.10 eV.", "The remaining notes are on the crystal's structure and ground state.", "The magnetic order is undecided, since the lowest states are too close to rank with confidence."]}, "run_times": {"this_property": ["Our DFT code, r²SCAN single point with density of states (18 atoms, 225 k-points, 1,296-point k-mesh for the density of states, spin-polarised): 64 s on 16 vCPUs (AMD EPYC)."]}}